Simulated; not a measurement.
{"formula": "GdNiBi", "space_group": "F-43m", "property": "phonon spectrum", "method": {"name": "harmonic phonons by finite displacements in r²SCAN", "program": "The DFT code for the forces and phonopy 4.13 for the interpolation, with our own scripts for the force constants and sums", "known_error": "In our tests of r²SCAN on magnetic insulators, mostly with a U, the highest optical frequency at Γ, without any longitudinal shift, was typically 1% from the measured one and at worst 35% (17 crystals), and the entropy, which lacks the spins' part, up to 22% too low (4)."}, "notes": ["The force constants are from frozen waves at 4 distinct wavevectors, on a superlattice that is at least 9 Å across.", "Its magnetic state has less symmetry than its space group, as has any distortion that comes with it, which can split modes, and where it makes two kinds of one named point, the softer is listed.", "On a superlattice under 10 Å across the displacements may be off by 5% or more, since it has few of the long waves on which they rest.", "The sums over the modes are given whether or not the crystal survives to each temperature, and leave out anharmonicity, thermal expansion and the spins' part.", "An instability between the calculated wavevectors could be missed, as could a weak one to a uniform strain.", "The Debye temperature is that of a Debye spectrum with the same mean frequency, and can lie far from the usual one, which rests on the sound waves.", "The dispersion's lines are in the reciprocal axes of the conventional cell, and run from Γ up to the wave that doubles the primitive cell. A point with * is interpolated, which is least sure for the lowest branches, and can make a real mode imaginary. On a superlattice under 10 Å across, a low mode with * can be off by half or more, as one was in our test of HfVGe. The moments make some equivalent directions unlike. Each line is only one of those, and its indices don't say which. Without the LO–TO splitting, its longitudinal modes may be too low at ζ = 0, and any interpolated point is less sure.", "The vibrations are calculated without spin–orbit coupling, which can shift them with such heavy atoms.", "The remaining notes are on the crystal's structure and ground state.", "Without spin–orbit coupling, the gap in r²SCAN of a compound of Pb, Bi or Po can be far wider than the real one, as it is in PbTe and Bi₂Te₃.", "r²SCAN can choose the wrong magnetic order, or give one to a crystal that really has none."], "caution": "Some of these results are doubtful; see the notes after them.", "structure": {"cell": {"a": 6.491}, "sites": [["Gd", "4a", 0, 0, 0], ["Ni", "4c", 0.25, 0.25, 0.25], ["Bi", "4b", 0.5, 0.5, 0.5]], "relaxed_in": "r²SCAN", "starting_structure": "a calculated one from the Materials Project"}, "values": {"has_imaginary_modes": false, "highest_frequency_cm-1": 160, "optical_frequencies_at_gamma_cm-1": [133, 133, 133, 155, 155, 155], "frequencies_at_zone_boundary_cm-1": {"X": [65, 70, 70, 120, 120, 149, 151, 151, 156], "L": [86, 86, 106, 106, 106, 136, 152, 152, 155]}, "dispersion_cm-1": {"(ζ, 0, 0)": {"ζ = 0": [0, 0, 0, 133, 133, 133, 155, 155, 155], "ζ = 1/4*": [25, 25, 54, 126, 132, 132, 155, 155, 157], "ζ = 1/2*": [47, 47, 97, 109, 129, 129, 154, 154, 159], "ζ = 3/4*": [63, 63, 79, 124, 124, 133, 152, 152, 160], "ζ = 1": [65, 70, 70, 120, 120, 149, 151, 151, 156]}, "(ζ, ζ, 0)": {"ζ = 0": [0, 0, 0, 133, 133, 133, 155, 155, 155], "ζ = 1/4*": [35, 48, 66, 125, 127, 132, 154, 155, 158], "ζ = 1/2*": [60, 88, 102, 103, 122, 133, 151, 152, 158], "ζ = 3/4*": [66, 80, 84, 113, 127, 143, 150, 151, 154], "ζ = 1": [65, 70, 70, 120, 120, 149, 151, 151, 156]}, "(ζ, ζ, ζ)": {"ζ = 0": [0, 0, 0, 133, 133, 133, 155, 155, 155], "ζ = 1/8*": [28, 28, 40, 131, 131, 132, 155, 155, 157], "ζ = 1/4*": [53, 53, 76, 124, 124, 130, 154, 154, 159], "ζ = 3/8*": [74, 74, 99, 114, 114, 132, 152, 152, 157], "ζ = 1/2": [86, 86, 106, 106, 106, 136, 152, 152, 155]}}, "density_of_states": {"bin_width_cm-1": 10, "percent_of_modes": [0, 0, 0, 1, 1, 3, 7, 8, 7, 6, 4, 8, 12, 9, 4, 31, 0]}, "mean_frequency_cm-1": 117, "mean_frequency_by_element_cm-1": {"Gd": 113, "Ni": 142, "Bi": 98}, "debye_temperature_of_the_mean_frequency_K": 225, "widest_gap_cm-1": 0, "zero_point_energy_meV_per_atom": 21.8, "vibrational_free_energy_meV_per_atom": {"50 K": 21, "100 K": 15, "200 K": -10, "298 K": -47, "600 K": -204, "1000 K": -473}, "vibrational_entropy_J_per_K_mol_atoms": {"50 K": 5.4, "100 K": 16.1, "200 K": 31.3, "298 K": 40.8, "600 K": 58.0, "1000 K": 70.7}, "isochoric_heat_capacity_J_per_K_mol_atoms": {"50 K": 10.9, "100 K": 19.6, "200 K": 23.4, "298 K": 24.2, "600 K": 24.8, "1000 K": 24.9}, "isochoric_specific_heat_at_298_K_J_per_g_K": 0.171, "mean_on_site_force_constant_N_per_m": {"Gd": 128, "Ni": 71, "Bi": 129}, "rms_displacement_along_one_axis_at_298_K_Å": {"Gd": 0.075, "Ni": 0.09, "Bi": 0.074}, "rms_displacement_along_one_axis_at_0_K_Å": {"Gd": 0.033, "Ni": 0.046, "Bi": 0.031}}, "ground_state": {"method": "r²SCAN", "program": "dft", "energy_above_hull_meV_per_atom": 4, "magnetic_order": "antiferromagnetic"}, "notes_on_the_results": {"notes": ["No Born charges could be had, so the LO–TO splitting is left out near Γ, and the top of each band of modes may be too low. So may the highest frequency, and any gap between the bands may be too wide or not be real.", "The zone's boundary is listed only where a wave doubles the cell. The softest mode there has 58% of its kinetic energy on Bi and 42% on Gd, and moves the atoms mostly along the wavevector.", "The spectrum has no gap wider than 6 cm⁻¹.", "The forces are those of its calculated antiferromagnetic order at 0 K."]}, "run_times": {"this_property": ["r²SCAN single point (6 atoms, 392 k-points, spin-polarised): 23 s on 4 vCPUs (AMD EPYC).", "r²SCAN single point, 21 runs (spin-polarised): from 18 s (6 atoms, 392 k-points) to 68 s (12 atoms, 196 k-points) on 16 vCPUs, summing to 12 min.", "PBEsol+U single point, 2 runs (6 atoms, spin-polarised): 6 s (64 k-points) and 27 s (864 k-points) on 4 vCPUs (AMD EPYC).", "PBEsol+U relaxation (6 atoms, 256 k-points, spin-polarised, 5 steps): 18 s on 4 vCPUs (AMD EPYC).", "PBEsol+U single point with band energies, 2 runs (6 atoms, 864 k-points, spin-polarised): 24 s (bands at 181 k-points) and 35 s (bands at 523 k-points) on 16 vCPUs (AMD EPYC).", "PBEsol+U single point with band energies (6 atoms, 864 k-points, bands at 14 k-points, spin-polarised): 28 s on 4 vCPUs (AMD EPYC).", "phonopy, phonon spectrum and thermal properties from given force constants (3 atoms): 1 s on 4 vCPUs (Intel Xeon).", "phonopy, phonon density of states from given force constants (3 atoms): 1 s on 4 vCPUs (Intel Xeon).", "phonopy, phonon dispersion from given force constants (3 atoms): 1 s on 4 vCPUs (Intel Xeon).", "Together these used 3.7 vCPU-hours."]}}